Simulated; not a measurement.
{"formula": "HgCdTeSe", "space_group": "R3m", "property": "electronic permittivity and Born charges", "method": {"name": "HSE06 perturbation theory, with the ions held, on the structure from r²SCAN+rVV10", "program": "dft", "known_error": "In our tests of HSE06 on 19 crystals without moments, the electronic permittivity was typically 2% from the measured one, and at worst 35% too low."}, "notes": ["HSE06, or a U, can also open a gap in a crystal that is really a metal, and an insulator's response then doesn't apply to it.", "The indices and the reflectance, at normal incidence, hold well below the gap and above the vibrations, and the polarisability is by Clausius and Mossotti's relation. A single permittivity is a mean over directions, and the single index and the reflectance follow from the mean electronic permittivity. The principal indices are listed lowest first, and the birefringence is their spread.", "Tensors have x along a and y in the plane of a and b, and a Born tensor is that of the atom at its site's listed position, with a row for each direction of the field.", "The structure's stability wasn't tested in HSE06.", "The remaining notes are on the crystal's structure and ground state.", "The ground state's two gaps alone don't show whether spin–orbit coupling has inverted the bands."], "caution": "Some of these results are doubtful; see the notes after them.", "structure": {"cell": {"a": 4.474, "c": 21.856}, "sites": [["Hg", "3a", 0, 0, 0], ["Cd", "3a", 0, 0, 0.4892], ["Te", "3a", 0, 0, 0.6189], ["Se", "3a", 0, 0, 0.122]], "relaxed_in": "r²SCAN+rVV10", "starting_structure": "a calculated one from the Alexandria database"}, "values": {"electronic_permittivity": 8.96, "refractive_index": 2.99, "principal_refractive_indices": [2.888, 3.043, 3.043], "birefringence": 0.155, "reflectance_below_the_gap": 0.249, "electronic_polarisability_Å3_per_formula_unit": 21.9, "electronic_permittivity_tensor": [[9.26, 0, 0], [0, 9.26, 0], [0, 0, 8.34]], "born_charges_e": [{"site": "Hg", "mean": 2.76, "tensor": [[2.83, 0, 0], [0, 2.83, 0], [0, 0, 2.63]]}, {"site": "Cd", "mean": 2.35, "tensor": [[2.31, 0, 0], [0, 2.31, 0], [0, 0, 2.43]]}, {"site": "Te", "mean": -2.52, "tensor": [[-2.6, 0, 0], [0, -2.6, 0], [0, 0, -2.38]]}, {"site": "Se", "mean": -2.58, "tensor": [[-2.53, 0, 0], [0, -2.53, 0], [0, 0, -2.68]]}]}, "ground_state": {"method": "r²SCAN+rVV10", "program": "dft", "energy_above_hull_meV_per_atom": 41, "magnetic_order": "none"}, "notes_on_the_results": {"notes": ["The crystal has no gap in r²SCAN+rVV10, and a separate run found one of 0.40 eV in HSE06. Band gap in HSE06, with spin–orbit coupling: 0.10 eV, against 0.40 eV without it.", "Where the gap without exact exchange is narrow or closed, as it is here, HSE06's electronic permittivity can be far off.", "The remaining notes are on the crystal's structure and ground state.", "The ground state's bands, in r²SCAN+rVV10, touch or overlap only slightly, and that functional can close a real gap."]}, "run_times": {"this_property": ["HSE06 single point (4 atoms, 64 k-points): 12 s on 16 vCPUs (AMD EPYC).", "HSE06 DFPT permittivity and Born charges with their ground state (4 atoms, 64 k-points): 6.5 min on 16 vCPUs (Intel Xeon).", "HSE06 DFPT permittivity and Born charges with their ground state (4 atoms, 256 k-points, 864-point non-uniform k-mesh for the field's response in a reduced basis, 3×3×3 k-mesh for the exact exchange in that response): 9.5 min on 32 vCPUs (AMD EPYC).", "Together these used 6.8 vCPU-hours."]}}